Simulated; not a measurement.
{"step": "HCO* → CO* + H*", "face": "W(110)", "about": "Part of a network of reactions for the thermal atomic layer deposition of W on itself. The slab was cut from the crystal at rev-vdW-DF2's lattice (a = 3.172 Å), and is 6.7 Å thick, with its lowest 50% of atoms held. In rev-vdW-DF2's tests of this slab with Cl, CO and an adatom, a finer k-mesh than the energies' moved an energy of adsorption by up to 0.04 eV (2.1%), a wider cell (where the site was the same) by 0.010 eV (0.5%), and more held layers by 0.02 eV (0.8%), where the percentages are of those energies' mean size.", "method": "Plane-wave PAW DFT in our DFT code. rev-vdW-DF2 made the structures and vibrations, from starts that learned potentials proposed, and r²SCAN+rVV10, optB88-vdW and RPBE are single points on those structures. optB88-vdW is close kin to rev-vdW-DF2, so their agreement shows little, and RPBE has no dispersion, so it binds large fragments too weakly. A star marks what is adsorbed. Each fragment is alone in its cell on a clean face, where a film that grows is crowded and rough. Energies are electronic, with no zero-point energy unless they say so. The slab is W64, with its lowest 32 atoms held, in a cell of 1.14 nm² by 22.5 Å, with a dipole correction. Its k-mesh is 3×3 for structures and 3×3 for energies, which are extrapolated from a Gaussian smearing of 0.2 eV. Each energy had a search for lower electronic states. rev-vdW-DF2's also tested for a magnet, and the other methods have spin only where it found one. Wavenumbers are with the slab held still, so by the reduced mass the stretch of a bond to one of its atoms is too low, by up to about half where that atom is much the lighter. Reactants and products are each at their lowest found, and apart, from runs that aren't among those timed here. Atoms count as bonded within 1.22 times the sum of their covalent radii plus 0.1 Å, and hollows of different stacking aren't told apart.", "search": "The learned potential PET-MAD began 18 scans and 40 guesses with the bonds half made, and refined the lowest, which it also tried at 24 other places. Another learned potential climbed from 32 copies of the lowest tops. DFT tried 3 of the lowest paths, and a lower one may exist. Moves between sites and conformers are taken to be faster than the step. One calculator jumped between all these structures, which is the likely cause of any warning on its trajectory's energy.", "known_errors": ["Against 15 barriers of small molecules on Ru, Rh, Ir and NiAl, derived from measurements (three are those of functionals that match molecular beams, one of them RPBE), the mean absolute error was 0.41 eV (46% of the mean size) in rev-vdW-DF2, 0.50 (55%) in r²SCAN+rVV10, 0.35 (39%) in optB88-vdW and 0.16 (18%) in RPBE. On average rev-vdW-DF2 put the 7 from the gas 0.56 eV (77%) too low, the 5 splittings on the surface 0.29 eV (31%) too low and the 3 recombinations 0.28 eV (22%) too high. In rev-vdW-DF2, 29 differences between them of over 0.2 eV (0.87 on average) were 58% off, and 86% had the right sign. So rev-vdW-DF2 missed our pass mark (0.2 eV and 25%, with differences under 50% off and 85% right in sign). RPBE met it. Trends between faces are barely tested. No measured case had a halogen, a precursor or a large ligand, or was on Mo or a silicide.", "A random 162 steps were searched again on PET-MAD alone, about three times as hard and from another seed. In rev-vdW-DF2 its top was over 0.1 eV lower (about 14% of a typical barrier) in 24, and that much higher in 11. Only 10 of the lower ones were converged saddles that lead to the products, and those were at most 0.5 eV lower.", "As a test of the program alone, VASP made r²SCAN+rVV10 single points on the same structures for 1099 steps of smaller fragments without spin. Its barriers differed from our DFT code's by a mean 0.004 eV (0.6% of their mean size), and by at most 0.03."], "outcome": "The top is a saddle that was converged on DFT's forces, with a negative curvature along its mode. DFT relaxations from its two sides gave the structures before and after it. Those could stop at 0.05 eV/Å, so either may be a shelf and no true minimum.", "top_above_the_reactants_eV": {"rev-vdW-DF2": 0.92, "r²SCAN+rVV10": 0.94, "optB88-vdW": 0.96, "RPBE": 0.79, "range": "0.17 eV, 19% of their mean size (0.04 eV without RPBE)"}, "reaction_energy_eV": {"rev-vdW-DF2": -0.02, "r²SCAN+rVV10": -0.12, "optB88-vdW": 0.01, "RPBE": -0.18, "range": "0.19 eV, of values near zero (0.13 eV without RPBE)", "signs": "too near zero to tell"}, "rates": {"about": "By transition-state theory, at kT/h over the highest in free energy of the top and the two sides, with no tunnelling, diffusion or count of equivalent paths. Where two fragments meet, a constant is per site, and is to be multiplied by both coverages. The adsorbate's atoms vibrate harmonically on a rigid slab, with imaginary modes and those under 50 cm⁻¹ raised to that, which understates the entropy of what is loosely bound.", "°C": [200, 300, 400], "forward": {"rev-vdW-DF2_zero_point_change_to_the_top_eV": -0.14, "rev-vdW-DF2_prefactor_over_the_top_at_300_°C_per_s": "3.0e+13", "log10_rate_constant_per_s": {"rev-vdW-DF2": [5.1, 6.6, 7.7], "r²SCAN+rVV10": [4.9, 6.5, 7.6], "optB88-vdW": [4.6, 6.2, 7.4], "RPBE": [6.4, 7.7, 8.7], "range": [1.8, 1.5, 1.3], "range_without_RPBE": [0.5, 0.4, 0.3]}}, "backward": {"rev-vdW-DF2_zero_point_change_to_the_top_eV": -0.03, "rev-vdW-DF2_prefactor_over_the_top_at_300_°C_per_s": "9.0e+12", "log10_rate_constant_per_s": {"rev-vdW-DF2": [3.2, 5.0, 6.2], "r²SCAN+rVV10": [1.9, 3.9, 5.3], "optB88-vdW": [3.1, 4.8, 6.1], "RPBE": [2.8, 4.7, 5.9], "range": [1.3, 1.1, 0.9], "range_without_RPBE": [1.3, 1.1, 0.9]}}}, "in_rev-vdW-DF2": {"apart": {"HCO*": "C to 3 W; O to 2 W", "CO*": "C to 2 W; O to 1 W", "H*": "H to 3 W"}, "along_the_path": {"before": {"eV_against_the_top_on_the_structures_mesh": -0.27, "parting_C1–H2_Å": 1.16, "bonded": "C to 3 W; H to 1 W; O to 1 W"}, "top": {"eV_against_the_top_on_the_structures_mesh": 0.0, "parting_C1–H2_Å": 1.45, "bonded": "C to 3 W; H to 1 W; O to 1 W"}, "after": {"eV_against_the_top_on_the_structures_mesh": -0.71, "parting_C1–H2_Å": 2.55, "bonded": "C to 3 W; H to 2 W; O to 1 W"}}, "at_the_top": {"bonds_to_the_slab_Å": {"C1–W(s)": [2.0, 2.25, 2.51], "H2–W(s)": [1.85], "O3–W(s)": [2.27]}, "own_bonds_Å": {"C1–O3": 1.26}, "bader_charge_e": -1.07, "bader_charges_e": {"C1": 0.13, "H2": -0.12, "O3": -1.08}, "work_function_eV": {"clean": 5.02, "with_it": 5.08}, "d_band_centre_of_the_bonded_atoms_when_clean_eV": 0.0, "largest_move_of_a_slab_atom_Å": 0.12, "wavenumbers_cm-1": "677i 119 178 314 372 441 607 1422 1649", "structure_Å": "C1 0.00 0.00 1.49; H2 1.43 0.17 1.72; O3 -0.61 -0.83 2.22; W(s) -0.74 -1.60 0.09; W(s) -1.70 1.08 0.00; W(s) 1.05 1.00 0.11"}}, "run_times": ["a search for a fragment's poses with the learned potential PET-MAD (67 atoms): 93 s on 16 vCPUs (AMD EPYC).", "a search for a step's saddles with the learned potential PET-MAD (67 atoms): 307 s on 16 vCPUs (AMD EPYC).", "rev-vdW-DF2 search for a saddle and its ends in our DFT code, with the learned potential PET-MAD choosing the steps (67 atoms): 1,332 s on 16 vCPUs (AMD EPYC).", "rev-vdW-DF2 relaxation of a slab in our DFT code (64 atoms): 78 s on 16 vCPUs (Intel Xeon).", "rev-vdW-DF2 single point on a slab in our DFT code, with a search for lower electronic states, 3 runs (64 to 67 atoms): 35 to 700 s each on 16 vCPUs (AMD EPYC, Intel Xeon).", "r²SCAN+rVV10 single point on a slab in our DFT code, with a search for lower electronic states, 2 runs (64 to 67 atoms): 136 to 196 s each on 16 vCPUs (AMD EPYC, Intel Xeon).", "optB88-vdW single point on a slab in our DFT code, with a search for lower electronic states, 2 runs (64 to 67 atoms): 73 to 75 s each on 16 vCPUs (AMD EPYC, Intel Xeon).", "RPBE single point on a slab in our DFT code, with a search for lower electronic states, 2 runs (64 to 67 atoms): 36 to 66 s each on 16 vCPUs (AMD EPYC, Intel Xeon).", "searches for saddles and their ends with a learned potential, and not DFT (67 atoms): 5 s on one shared H100.", "rev-vdW-DF2 force constants of an adsorbate by finite differences in our DFT code (67 atoms): 1,104 s on 16 vCPUs (Intel Xeon)."]}